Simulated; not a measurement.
{"formula": "Zr5Ti7O24", "space_group": "Pc", "property": "point defect", "of": {"defect": "Zr on Ti's site", "site": ["Ti", "2a", 0.3534, 0.0835, 0.7489]}, "method": {"name": "HSE06 supercell at one k-point, with the atoms held where r²SCAN left them after a search in PBEsol, and corrected for its size", "program": "VASP 6.6.1, with our DFT code for the band gap and the permittivities, and pydefect 0.10.1 for the correction", "known_error": "This sort of defect wasn't checked systematically, but donors' levels deeper than 0.1 eV were 0.3 eV from measured ones on average, and anion vacancies' 0.5 eV."}, "notes": ["Where Zr has a partly filled d or f shell, its levels are less sure, since its structures and spins come from semilocal functionals, and a hybrid too can misplace such a shell.", "An electron that might trap itself beside it wasn't sought. This Zr has no valence electron left to give once the defect's charge is 0, so at +2 the further holes are on the host's atoms. Only the nearest neighbours are listed, so longer bonds may be left out.", "In such a compound of Ti, HSE06's gap may be too wide as well as too narrow, and the levels' depths err with it.", "The remaining notes are on the crystal's structure and ground state.", "In a wide-gap oxide of Ti, V, Nb, Ta, Mo or W, the gap in r²SCAN is typically 0 to 15% below the measured edge of absorption, by our tests."], "caution": "Some of these results are doubtful; see the notes after them.", "values": {"host_band_gap_eV": 4.84, "stable_charges": null, "transition_levels": [{"charges": "+2/0", "above_valence_band_eV": null, "below_conduction_band_eV": null}]}, "structure": {"cell": {"a": 5.352, "b": 14.392, "c": 11.375, "beta": 118.16}, "sites": [["Zr", "2a", 0, 0.0793, 0], ["Zr", "2a", -0.0001, 0.2516, 0.466], ["Zr", "2a", 0.2874, 0.2568, 0.2207], ["Zr", "2a", 0.4994, 0.2549, 0.9707], ["Zr", "2a", 0.7786, 0.251, 0.7159], ["Ti", "2a", 0.2982, 0.4179, 0.6835], ["Ti", "2a", 0.3534, 0.0835, 0.7489], ["Ti", "2a", 0.4155, 0.4204, 0.4347], ["Ti", "2a", 0.4724, 0.0847, 0.4928], ["Ti", "2a", 0.8022, 0.4223, 0.1843], ["Ti", "2a", 0.8403, 0.0845, 0.2418], ["Ti", "2a", 0.9175, 0.419, 0.9337], ["O", "2a", 0.0141, 0.3302, 0.6259], ["O", "2a", 0.0565, 0.34, 0.328], ["O", "2a", 0.072, 0.0065, 0.1698], ["O", "2a", 0.0834, 0.3317, 0.8738], ["O", "2a", 0.0777, 0.0225, 0.4038], ["O", "2a", 0.1894, 0.4887, 0.5177], ["O", "2a", 0.1939, 0.1678, 0.8156], ["O", "2a", 0.198, 0.4902, 0.2686], ["O", "2a", 0.2263, 0.1692, 0.3536], ["O", "2a", 0.2847, 0.1814, 0.065], ["O", "2a", 0.3235, 0.1621, 0.6029], ["O", "2a", 0.4477, 0.3372, 0.5779], ["O", "2a", 0.5115, 0.3382, 0.1253], ["O", "2a", 0.5539, 0.3383, 0.8287], ["O", "2a", 0.5504, 0.0024, 0.6509], ["O", "2a", 0.5774, 0.0079, 0.909], ["O", "2a", 0.5922, 0.3347, 0.3775], ["O", "2a", 0.6928, 0.4904, 0.0182], ["O", "2a", 0.6956, 0.4869, 0.7674], ["O", "2a", 0.6945, 0.1738, 0.3105], ["O", "2a", 0.7139, 0.1636, 0.8478], ["O", "2a", 0.7669, 0.1699, 0.5606], ["O", "2a", 0.8276, 0.1657, 0.1039], ["O", "2a", 0.9457, 0.339, 0.0776]], "relaxed_in": "r²SCAN", "starting_structure": "a calculated one from the Materials Project"}, "ground_state": {"method": "r²SCAN", "program": "our DFT code", "energy_above_hull_meV_per_atom": 13, "magnetic_order": "none"}, "notes_on_the_results": {"notes": ["Charges from +2 to −2 were calculated, in a supercell of 144 atoms whose images lie 10.7 Å apart. There, at one mean-value k-point, away from Γ, VASP relaxed 18 defect structures with PBEsol, and then, with r²SCAN, the best at each charge that the defect held. A relaxation stops, often at its first step in the second functional, once it is predicted to gain under 4 meV more in the first or 8 meV in the second, and that gain is counted. One that runs out of steps may have up to 50 meV left. The size correction (after Kumagai and Oba) uses a static permittivity of 22 to 65 by axis. Of three sites it is on the one that is lowest at a charge of 0, by 0.09 and 0.22 eV in PBEsol. Its other charges were started only there, and on another site its levels may differ. Of the seven sites that Ti has, only three were calculated.", "VASP then ran HSE06 on three of the defect's structures and on the perfect cell, with the atoms held. Those are the states that were stable in r²SCAN or might become so, with any other spin that lay lowest in PBEsol but that neither of the two could hold, and the hybrid hasn't tested any other charge. The valence-band top is the perfect cell's highest level, moved by r²SCAN's step from its k-point to the true top, and the gap of 4.8 eV is HSE06's by our DFT code.", "The study in r²SCAN has these doubts. A hole traps itself beside it by 0.60 eV, and in the perfect crystal by 0.58 eV, so the defect hardly binds it, and the energy and levels at a charge of +1 aren't counted. Whether a charge more positive than 0 is stable isn't known, since that turns on an energy that this method can't give. The hybrid ran only on its structures, so a level beside a charge of +1 isn't settled here either.", "As the Fermi level rises through the gap, the defect's charge seems to go from +2 to 0. (+2/0) isn't settled, and came out 0.63 eV above the valence-band top and 4.21 eV below the conduction-band bottom. It takes more than one electron at once (negative U), and there the charge +1 lies 0.11 eV higher. No negative state was found to be stable in the gap.", "Counting from the valence-band top, the study from r²SCAN's energies, in the same gap, has (+2/+1) at 0.50 eV; (+1/0) at 0.60 eV. That study's energy at a charge of +1 isn't plain r²SCAN's, whose self-interaction tends to spread a carrier. The trapped hole's energy is taken from its orbital, as calculated in the same structure without that carrier. Not all of that study's levels are settled.", "At a charge of 0, it has 6 O at 1.99 to 2.23 Å, where Ti had 6 O at 1.84 to 2.20 Å. At a charge of +2, it has 7 O at 1.97 to 2.38 Å, where Ti had 6 O at 1.84 to 2.20 Å, and lies 0.4 Å off the site, and 2 O atoms have moved 0.7 to 0.8 Å off their sites, and two O have formed a bond of 1.51 Å.", "At a charge of +2, HSE06 leaves a force of 1.1 eV/Å, net of any in the perfect cell, on an atom, so that state might gain up to some tenths of an eV by relaxing. With self-interaction taken out, the study in r²SCAN traps a hole 0.60 eV from the valence-band top, at a charge of +1. Methods can differ by half an eV or more on such a carrier, even on one structure."]}, "run_times": {"this_property": ["Our DFT code, r²SCAN single point (72 atoms, 20 k-points): 83 s on 4 vCPUs (Intel Xeon 6975P-C).", "Our DFT code, HSE06 single point with band energies (72 atoms, 8 k-points, bands at 3 k-points): 11 min on 32 vCPUs (Intel Xeon).", "Our DFT code, r²SCAN single point with band energies (72 atoms, 24 k-points, bands at 4 k-points): 99 s on 4 vCPUs (AMD EPYC 9R45).", "Our DFT code, r²SCAN DFPT Γ-point phonons, permittivity and Born charges with their ground state (72 atoms, 20 k-points, further k-points of its own for the field's response): 17 min on 16 vCPUs (AMD EPYC).", "pydefect, finite-size charge corrections, 24 runs: 2 to 11 s each on 4 vCPUs, summing to 1.8 min.", "Its runs, timed or not, include those on the perfect crystal, and the semilocal search for the defect's structures."]}}